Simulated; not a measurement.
{"formula": "CaMg3Si4O12", "space_group": "C2", "property": "Raman spectrum", "method": {"name": "harmonic modes at Γ, from force constants, Born charges and Raman tensors by perturbation theory in r²SCAN, with Placzek's formula for a powder's areas at 532 nm and 300 K, off resonance", "program": "The DFT code, with our own scripts for the modes, their symmetries and their areas", "known_error": "In our tests on 40 insulators, half of 110 measured Raman lines were met within 1.4%, and nine in ten within 7%; the line of largest area was the one that is measured strongest in 8 of 10 crystals (whose spectra we took from memory), and no efficiency was set against a measured one."}, "notes": ["Strongest means of largest area. Widths aren't calculated, and a narrow line may stand taller.", "Only a few kinds of bond are examined in naming a mode's motion, so it may also stretch others.", "The remaining notes are on the crystal's structure and ground state.", "The gap in r²SCAN is typically 20 to 30% too narrow, by our tests."], "caution": "Some of these results are doubtful; see the notes after them.", "structure": {"cell": {"a": 9.721, "b": 8.889, "c": 5.247, "beta": 107.2}, "sites": [["Ca", "2a", 0, 0.0005, 0], ["Mg", "2a", 0, 0.6086, 0], ["Mg", "2b", 0, 0.447, 0.5], ["Mg", "2b", 0, 0.7966, 0.5], ["Si", "4c", 0.2068, 0.2908, 1.0033], ["Si", "4c", 0.2103, 0.1064, 0.5109], ["O", "4c", 0.1157, 0.6105, 0.3944], ["O", "4c", 0.1199, 0.7896, 0.8969], ["O", "4c", 0.1231, 0.4432, 0.8887], ["O", "4c", 0.1388, 0.9467, 0.4226], ["O", "4c", 0.1476, 0.2179, 0.2443], ["O", "4c", 0.1495, 0.1699, 0.7521]], "relaxed_in": "r²SCAN", "starting_structure": "a calculated one from the Materials Project"}, "values": {"lines_allowed_by_symmetry": 57, "strongest_line_cm-1": 666, "strongest_line_percent_of_area": 19, "strongest_line_efficiency_1e-9_per_cm_per_sr": 15, "total_efficiency_1e-9_per_cm_per_sr": 79, "lines": [{"frequency_cm-1": 119, "symmetry": "A", "area_percent_of_strongest": 36, "kinetic_energy_and_motion": "O 76%, Si 23%"}, {"frequency_cm-1": 125, "symmetry": "B", "area_percent_of_strongest": 2, "kinetic_energy_and_motion": "Ca 42%, O 33%, Si 19%"}, {"frequency_cm-1": 134, "symmetry": "B", "area_percent_of_strongest": "<1", "kinetic_energy_and_motion": "O 66%, Ca 18%"}, {"frequency_cm-1": 178, "symmetry": "B", "area_percent_of_strongest": 2, "kinetic_energy_and_motion": "O 52%, Si 23%"}, {"frequency_cm-1": 183, "symmetry": "A", "area_percent_of_strongest": 10, "kinetic_energy_and_motion": "O 37%, Mg 28%, Ca 17%"}, {"frequency_cm-1": 188, "symmetry": "B", "area_percent_of_strongest": 1, "kinetic_energy_and_motion": "O 55%, Mg 29%"}, {"frequency_cm-1": 202, "symmetry": "A", "area_percent_of_strongest": 6, "kinetic_energy_and_motion": "O 54%, Ca 19%, Si 18%"}, {"frequency_cm-1": 212, "symmetry": "B", "area_percent_of_strongest": 2, "kinetic_energy_and_motion": "O 43%, Mg 42%"}, {"frequency_cm-1": 237, "symmetry": "B", "area_percent_of_strongest": 11, "kinetic_energy_and_motion": "Mg 57%, O 23%"}, {"frequency_cm-1": 246, "symmetry": "A", "area_percent_of_strongest": 9, "kinetic_energy_and_motion": "O 51%, Mg 25%, Si 23%"}, {"frequency_cm-1": 251, "symmetry": "A", "area_percent_of_strongest": 2, "kinetic_energy_and_motion": "O 35%, Ca 32%, Si 20%"}, {"frequency_cm-1": 268, "symmetry": "A", "area_percent_of_strongest": 4, "kinetic_energy_and_motion": "O 52%, Mg 29%, Si 19%"}, {"frequency_cm-1": 279, "symmetry": "B", "area_percent_of_strongest": 6, "kinetic_energy_and_motion": "O 65%"}, {"frequency_cm-1": 291, "symmetry": "B", "area_percent_of_strongest": 1, "kinetic_energy_and_motion": "O 56%, Mg 35%"}, {"frequency_cm-1": 308, "symmetry": "B", "area_percent_of_strongest": 1, "kinetic_energy_and_motion": "O 53%, Mg 28%"}, {"frequency_cm-1": 309, "symmetry": "A", "area_percent_of_strongest": 4, "kinetic_energy_and_motion": "Mg 49%, O 39%"}, {"frequency_cm-1": 317, "symmetry": "A", "area_percent_of_strongest": 4, "kinetic_energy_and_motion": "O 78%"}, {"frequency_cm-1": 325, "symmetry": "B", "area_percent_of_strongest": 9, "kinetic_energy_and_motion": "O 54%, Si 19%"}, {"frequency_cm-1": 327, "symmetry": "A", "area_percent_of_strongest": 45, "kinetic_energy_and_motion": "O 71%, Mg 21%"}, {"frequency_cm-1": 337, "symmetry": "B", "area_percent_of_strongest": 4, "kinetic_energy_and_motion": "Mg 54%, O 30%"}, {"frequency_cm-1": 341, "symmetry": "B", "area_percent_of_strongest": 5, "kinetic_energy_and_motion": "O 47%, Mg 45%"}, {"frequency_cm-1": 348, "symmetry": "A", "area_percent_of_strongest": 20, "kinetic_energy_and_motion": "Mg 54%, O 42%"}, {"frequency_cm-1": 354, "symmetry": "A", "area_percent_of_strongest": 8, "kinetic_energy_and_motion": "O 83%"}, {"frequency_cm-1": 378, "symmetry": "B", "area_percent_of_strongest": 3, "kinetic_energy_and_motion": "Mg 41%, O 39%, Si 19%"}, {"frequency_cm-1": 382, "symmetry": "B", "area_percent_of_strongest": 4, "kinetic_energy_and_motion": "O 60%, Mg 31%"}, {"frequency_cm-1": 382, "symmetry": "A", "area_percent_of_strongest": 6, "kinetic_energy_and_motion": "O 90%"}, {"frequency_cm-1": 388, "symmetry": "B", "area_percent_of_strongest": 4, "kinetic_energy_and_motion": "O 67%"}, {"frequency_cm-1": 403, "symmetry": "A", "area_percent_of_strongest": 28, "kinetic_energy_and_motion": "O 83%"}, {"frequency_cm-1": 433, "symmetry": "B", "area_percent_of_strongest": 5, "kinetic_energy_and_motion": "O 68%, Mg 24%"}, {"frequency_cm-1": 438, "symmetry": "A", "area_percent_of_strongest": 4, "kinetic_energy_and_motion": "O 58%, Si 32%"}, {"frequency_cm-1": 450, "symmetry": "B", "area_percent_of_strongest": "<1", "kinetic_energy_and_motion": "O 67%, Mg 25%"}, {"frequency_cm-1": 467, "symmetry": "A", "area_percent_of_strongest": "<1", "kinetic_energy_and_motion": "O 72%, Si 23%"}, {"frequency_cm-1": 472, "symmetry": "B", "area_percent_of_strongest": "<1", "kinetic_energy_and_motion": "O 66%, Si 22%"}, {"frequency_cm-1": 477, "symmetry": "B", "area_percent_of_strongest": 1, "kinetic_energy_and_motion": "O 44%, Mg 38%, Si 18%"}, {"frequency_cm-1": 498, "symmetry": "A", "area_percent_of_strongest": "<1", "kinetic_energy_and_motion": "O 84%"}, {"frequency_cm-1": 514, "symmetry": "A", "area_percent_of_strongest": 1, "kinetic_energy_and_motion": "O 74%, Si 25%"}, {"frequency_cm-1": 516, "symmetry": "B", "area_percent_of_strongest": 1, "kinetic_energy_and_motion": "O 86%"}, {"frequency_cm-1": 525, "symmetry": "A", "area_percent_of_strongest": "<1", "kinetic_energy_and_motion": "O 91%"}, {"frequency_cm-1": 529, "symmetry": "B", "area_percent_of_strongest": 2, "kinetic_energy_and_motion": "O 61%, Si 25%"}, {"frequency_cm-1": 546, "symmetry": "A", "area_percent_of_strongest": 12, "kinetic_energy_and_motion": "O 68%, Si 24%"}, {"frequency_cm-1": 568, "symmetry": "B", "area_percent_of_strongest": 5, "kinetic_energy_and_motion": "O 70%, Si 20%"}, {"frequency_cm-1": 637, "symmetry": "B", "area_percent_of_strongest": "<1", "kinetic_energy_and_motion": "O 58%, Si 35%"}, {"frequency_cm-1": 666, "symmetry": "A", "area_percent_of_strongest": 100, "kinetic_energy_and_motion": "O 67%, Si 31%"}, {"frequency_cm-1": 710, "symmetry": "A", "area_percent_of_strongest": 8, "kinetic_energy_and_motion": "Si 82%, O 18%; stretches Si–O"}, {"frequency_cm-1": 740, "symmetry": "B", "area_percent_of_strongest": "<1", "kinetic_energy_and_motion": "Si 79%, O 21%; stretches Si–O"}, {"frequency_cm-1": 891, "symmetry": "A", "area_percent_of_strongest": 3, "kinetic_energy_and_motion": "O 81%, Si 19%; stretches Si–O"}, {"frequency_cm-1": 891, "symmetry": "B", "area_percent_of_strongest": 1, "kinetic_energy_and_motion": "O 82%, Si 18%; stretches Si–O"}, {"frequency_cm-1": 902, "symmetry": "B", "area_percent_of_strongest": 1, "kinetic_energy_and_motion": "O 78%, Si 22%; stretches Si–O"}, {"frequency_cm-1": 904, "symmetry": "A", "area_percent_of_strongest": 4, "kinetic_energy_and_motion": "O 79%, Si 21%; stretches Si–O"}, {"frequency_cm-1": 945, "symmetry": "B", "area_percent_of_strongest": "<1", "kinetic_energy_and_motion": "O 66%, Si 34%; stretches Si–O"}, {"frequency_cm-1": 998, "symmetry": "A", "area_percent_of_strongest": 31, "kinetic_energy_and_motion": "O 86%; stretches Si–O"}, {"frequency_cm-1": 1009, "symmetry": "A", "area_percent_of_strongest": 69, "kinetic_energy_and_motion": "O 72%, Si 27%; stretches Si–O"}, {"frequency_cm-1": 1011, "symmetry": "B", "area_percent_of_strongest": 13, "kinetic_energy_and_motion": "O 84%, Si 15%; stretches Si–O"}, {"frequency_cm-1": 1018, "symmetry": "A", "area_percent_of_strongest": 10, "kinetic_energy_and_motion": "O 55%, Si 45%; stretches Si–O"}, {"frequency_cm-1": 1024, "symmetry": "B", "area_percent_of_strongest": 2, "kinetic_energy_and_motion": "O 57%, Si 43%; stretches Si–O"}, {"frequency_cm-1": 1048, "symmetry": "B", "area_percent_of_strongest": 1, "kinetic_energy_and_motion": "O 58%, Si 42%; stretches Si–O"}, {"frequency_cm-1": 1056, "symmetry": "A", "area_percent_of_strongest": 3, "kinetic_energy_and_motion": "O 59%, Si 41%; stretches Si–O"}], "optical_modes_by_where_symmetry_allows_them": {"Raman and infrared": "27A + 30B"}, "mean_electronic_permittivity": 2.78}, "ground_state": {"method": "r²SCAN", "program": "dft", "energy_above_hull_meV_per_atom": 16, "magnetic_order": "none"}, "notes_on_the_results": {"notes": ["The line at 1009 cm⁻¹ is 69% as strong as the strongest, so the calculation's error could make them change places.", "In the vibration at 666 cm⁻¹, with the largest move of an atom taken as 0.1 Å, the first-order changes of length include +0.01 to +0.09 Å for Si–O (1.59 to 1.68 Å long, and changing most at 1.68), −0.06 to −0.02 Å for Mg–O (2.01 to 2.16 Å long, and changing most at 2.01) and −0.05 to −0.03 Å for Ca–O (2.28 to 2.68 Å long, and changing most at 2.68).", "For the three strongest lines, the sites with at least 15% of the kinetic energy are: O5 (23%), O6 (17%), Si2 (16%) and Si1 (15%) in the A line at 666 cm⁻¹; Si2 (22%), O3 (20%), O6 (17%) and O1 (16%) in the A line at 1009 cm⁻¹; O6 (21%), O4 (18%) and O3 (18%) in the A line at 327 cm⁻¹. An element's sites are numbered in the structure's order.", "Polar modes are given at their transverse frequencies, with only the Raman area that is scattered within about 15 cm⁻¹ of those. Their longitudinal and oblique waves scatter at other frequencies, up to 1125 cm⁻¹, and are left out of the lines, the total and the shares.", "A separate calculation of its harmonic spectrum, by frozen waves, found no imaginary mode at its own wavevectors."]}, "run_times": {"this_property": ["r²SCAN DFPT Γ-point phonons, permittivity and Born charges with their ground state (20 atoms, 45 k-points, further k-points of its own for the field's response): 1.9 min on 4 vCPUs (AMD EPYC 9R45).", "r²SCAN DFPT Raman tensors and χ⁽²⁾ with their ground state (20 atoms, 3×3×3 k-mesh, 4×4×4 k-mesh for the density and further k-points of its own for the field's response): 53 s on 16 vCPUs (Intel Xeon).", "Together these used 22 vCPU-minutes."]}}